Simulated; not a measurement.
{"formula": "Na2H2P2O6·6H2O", "space_group": "C2/c", "property": "Bader charges", "method": {"name": "r²SCAN+rVV10, with Bader's analysis of the density", "program": "our DFT code", "known_error": "In our tests on over 100 crystals, our DFT code's and VASP's mean charges of an element differed by 0.01 e in the median, and by about 0.3 e at most, in perchlorates, where our DFT code's match a calculation with all the electrons."}, "notes": ["Sites are numbered by element in the order of the structure's list, and are given only where an element's atoms differ by 0.05 e or more.", "A Bader charge is not an oxidation state: in a salt it's usually smaller, and in an alloy it also counts how the atoms share the space.", "Our own script averages the atoms' charges, and gives any maximum of the density on a bond between two like atoms of a non-metal or metalloid to those atoms.", "The remaining notes are on the crystal's structure and ground state.", "The gap in r²SCAN+rVV10 is typically 20 to 30% too narrow, by our tests."], "values": {"mean_charges_e": {"Na": 0.89, "H": 0.63, "P": 3.04, "O": -1.39}, "charges_of_unlike_sites_e": {"O1": -1.25, "O2": -1.54, "O3": -1.48, "O4": -1.53, "O5": -1.29, "O6": -1.27}, "mean_basin_volumes_Å3": {"Na": 8.1, "H": 1.7, "P": 5.7, "O": 17.9}}, "structure": {"cell": {"a": 13.874, "b": 6.867, "c": 12.39, "beta": 115.31}, "sites": [["Na", "8f", 0.2389, 0.1174, 0.2367], ["H", "8f", 0.0076, 0.0206, 0.8886], ["H", "8f", 0.0281, 0.321, 0.6405], ["H", "8f", 0.0615, 0.1567, 1.0005], ["H", "8f", 0.1684, 0.223, 0.5456], ["H", "8f", 0.1744, 0.1321, 0.8981], ["H", "8f", 0.2064, 0.4284, 0.0499], ["H", "8f", 0.2197, 0.3718, 0.4046], ["P", "8f", 0.002, 0.3707, 0.1625], ["O", "8f", 0.0458, 0.1459, 0.9157], ["O", "8f", 0.0599, 0.1927, 0.1485], ["O", "8f", 0.0731, 0.4436, 0.6718], ["O", "8f", 0.11, 0.4007, 0.4329], ["O", "8f", 0.2175, 0.1438, 0.612], ["O", "8f", 0.2357, 0.1247, 0.8791]], "relaxed_in": "r²SCAN+rVV10", "starting_structure": "a measured one from the Crystallography Open Database"}, "ground_state": {"method": "r²SCAN+rVV10", "program": "our DFT code", "energy_above_hull_meV_per_atom": 22, "magnetic_order": "none"}, "notes_on_the_results": {"notes": ["The remaining notes are on the crystal's structure and ground state.", "Its volume ends 5% smaller than in the measured structure from which it began. The calculation leaves out thermal and zero-point expansion."]}, "run_times": {"this_property": ["Our DFT code, r²SCAN+rVV10 single point with Bader charges (60 atoms, 81 k-points): 28 s on 16 vCPUs (AMD EPYC)."]}}